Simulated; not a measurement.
{"formula": "TiRuPdAl", "space_group": "P4mm", "property": "electric field gradients and quadrupole couplings", "method": {"name": "r²SCAN", "program": "our DFT code", "known_error": "In our tests on 74 crystals, 83 quadrupole couplings of various elements lay typically 10% from the measured ones, and within 25% four times in five, though small ones can be far off."}, "notes": ["The gradients are for atoms at rest. Vzz is the tensor's principal value of largest size. A coupling is the size of eQVzz/h, for the isotope's tabulated quadrupole moment Q (Stone, IAEA, INDC(NDS)-0833, 2021).", "The gradient at Pd is what is left of large parts that cancel. In our repeats of gradients over 0.3 × 10²¹ V/m² that passed our other checks, our DFT code's and VASP's sizes differed by over a quarter at 3 of 36 sites of Pd and 12 of 55 of Pt."], "caution": "Some of these results are doubtful; see the notes after them.", "values": {"sites": {"Ti": {"Vzz_1e21_V_per_m2": 1.56, "asymmetry": 0.0, "isotope": "49Ti", "quadrupole_coupling_size_MHz": 9.34, "highest_NQR_line_MHz": 2.0}, "Ru": {"Vzz_1e21_V_per_m2": -2.14, "asymmetry": 0.0, "isotope": "101Ru", "quadrupole_coupling_size_MHz": 23.8, "highest_NQR_line_MHz": 7.15}, "Pd": {"Vzz_1e21_V_per_m2": -2.15, "asymmetry": 0.0, "isotope": "105Pd", "quadrupole_coupling_size_MHz": 34.3, "highest_NQR_line_MHz": 10.3}, "Al": {"Vzz_1e21_V_per_m2": -1.07, "asymmetry": 0.0, "Vzz_axis": "along c (towards a neighbouring Ti)", "isotope": "27Al", "quadrupole_coupling_size_MHz": 3.8, "highest_NQR_line_MHz": 1.14}}}, "structure": {"cell": {"a": 3.12, "c": 5.911}, "sites": [["Ti", "1a", 0, 0, 0], ["Ru", "1b", 0.5, 0.5, 0.2322], ["Pd", "1b", 0.5, 0.5, 0.7294], ["Al", "1a", 0, 0, 0.4857]], "relaxed_in": "r²SCAN", "starting_structure": "a calculated one from the Alexandria database"}, "ground_state": {"method": "r²SCAN", "program": "our DFT code", "energy_above_hull_meV_per_atom": 77, "magnetic_order": "none"}, "notes_on_the_results": {"notes": ["By Löwdin's projections, Al's p orbital along the axis of Vzz holds 0.88 electrons, and the two across it 0.75 each on average. These counts move charge from anions to cations, so they compare only between sites with like neighbours, and to about 0.03 electron. In our tests an imbalance of under 0.2 electron followed the gradient poorly.", "At Ti, Ru and Pd, a coarser mesh of k-points may change the gradient by up to a quarter, or by 0.04 × 10²¹ V/m² where it is small."]}, "run_times": {"this_property": ["Our DFT code, r²SCAN single point with electric field gradients (4 atoms, 16,848 k-points): 31 s on 16 vCPUs (Intel Xeon).", "Our DFT code, r²SCAN single point with electric field gradients (4 atoms, 6,776 k-points): 64 s on 4 vCPUs (Intel Xeon).", "Our DFT code, r²SCAN single point (4 atoms, 3,584 k-points): 53 s on 4 vCPUs (Intel Xeon).", "Together these used 16 vCPU-minutes."]}}